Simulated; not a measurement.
{"step": "H2* + Cl* → HCl* + H*", "face": "RuAl(100)", "about": "Part of a network of reactions for the thermal atomic layer deposition of RuAl on itself. The slab was cut from the crystal at rev-vdW-DF2's lattice (a = 2.993 Å), and is 8.8 Å thick, with its lowest 57% of atoms held and Al outermost. In rev-vdW-DF2 it had the lowest surface energy of 8 endings of 5 low-index faces that aren't polar, each in its smallest cell, at chemical potentials midway between those of the film's equilibria with its two neighbouring solids. In rev-vdW-DF2's tests of this slab with Cl, CO and an adatom, a finer k-mesh than the energies' moved an energy of adsorption by up to 0.02 eV (0.9%), a wider cell (where the site was the same) by 0.02 eV (0.9%), and more held layers by 0.02 eV (1.2%), where the percentages are of those energies' mean size.", "method": "Plane-wave PAW DFT in our DFT code. rev-vdW-DF2 made the structures and vibrations, from starts that learned potentials proposed, and r²SCAN+rVV10, optB88-vdW and RPBE are single points on those structures. optB88-vdW is close kin to rev-vdW-DF2, so their agreement shows little, and RPBE has no dispersion, so it binds large fragments too weakly. A star marks what is adsorbed. Each fragment is alone in its cell on a clean face, where a film that grows is crowded and rough. Energies are electronic, with no zero-point energy unless they say so. The slab is Al48Ru36, with its lowest 48 atoms held, in a cell of 1.07 nm² by 30 Å, with a dipole correction. Its k-mesh is 2×2 shifted for structures and 3×3 for energies, which are extrapolated from a Gaussian smearing of 0.2 eV. Each energy had a search for lower electronic states. rev-vdW-DF2's also tested for a magnet, and the other methods have spin only where it found one. Wavenumbers are with the slab held still, so by the reduced mass the stretch of a bond to one of its atoms is too low, by up to about half where that atom is much the lighter. Reactants and products are each at their lowest found, and apart, from runs that aren't among those timed here. For a metal complex that any cycle doses, a whole silane, H2, O2, O3 and N2O, that is only among the forms in which it lands from the gas. Atoms count as bonded within 1.22 times the sum of their covalent radii plus 0.1 Å, and hollows of different stacking aren't told apart.", "search": "The learned potential PET-MAD began 36 scans and 80 guesses with the bonds half made, and refined the lowest. Another learned potential climbed from 32 copies of the lowest tops. DFT tried 3 of the lowest paths, and a lower one may exist. Moves between sites and conformers are taken to be faster than the step. One calculator jumped between all these structures, which is the likely cause of any warning on its trajectory's energy.", "known_errors": ["Against 15 barriers of small molecules on Ru, Rh, Ir and NiAl, derived from measurements (three are those of functionals that match molecular beams, one of them RPBE), the mean absolute error was 0.41 eV (46% of the mean size) in rev-vdW-DF2, 0.50 (55%) in r²SCAN+rVV10, 0.35 (39%) in optB88-vdW and 0.16 (18%) in RPBE. On average rev-vdW-DF2 put the 7 from the gas 0.56 eV (77%) too low, the 5 splittings on the surface 0.29 eV (31%) too low and the 3 recombinations 0.28 eV (22%) too high. In rev-vdW-DF2, 29 differences between them of over 0.2 eV (0.87 on average) were 58% off, and 86% had the right sign. So rev-vdW-DF2 missed our pass mark (0.2 eV and 25%, with differences under 50% off and 85% right in sign). RPBE met it. Trends between faces are barely tested. No measured case had a halogen, a precursor or a large ligand, or was on Mo or a silicide.", "A random 162 steps were searched again on PET-MAD alone, about three times as hard and from another seed. In rev-vdW-DF2 its top was over 0.1 eV lower (about 14% of a typical barrier) in 24, and that much higher in 11. Only 10 of the lower ones were converged saddles that lead to the products, and those were at most 0.5 eV lower.", "As a test of the program alone, VASP made r²SCAN+rVV10 single points on the same structures for 1099 steps of smaller fragments without spin. Its barriers differed from our DFT code's by a mean 0.004 eV (0.6% of their mean size), and by at most 0.03."], "outcome": "On the lowest proposed path DFT couldn't converge this step's saddle, so the barrier is only an estimate, which may be too high or too low. The top is no stationary point: DFT relaxed it with its reacting coordinates held where PET-MAD's path was highest, and with springs on any other bond within the adsorbate that was about to part. ", "reaction_energy_eV": {"rev-vdW-DF2": 1.49, "r²SCAN+rVV10": 1.58, "optB88-vdW": 1.54, "RPBE": 1.49, "range": "0.09 eV, 6% of their mean size (0.09 eV without RPBE)", "signs": "agree"}, "in_rev-vdW-DF2": {"apart": {"H2*": "no bond to the slab", "Cl*": "Cl to 1 Al", "HCl*": "no bond to the slab", "H*": "H to 1 Al"}, "at_the_top": {"bonds_to_the_slab_Å": {"H1–Al(s)": [1.64], "Cl3–Al(s)": [2.82]}, "own_bonds_Å": {"H2–Cl3": 1.28}, "bader_charge_e": -0.83, "bader_charges_e": {"H1": -0.77, "H2": 0.31, "Cl3": -0.37}, "work_function_eV": {"clean": 3.36, "with_it": 3.56}, "largest_move_of_a_slab_atom_Å": 0.29, "wavenumbers_cm-1": "314i 297i 54 54 113 519 532 1600 2849", "structure_Å": "H1 0.00 0.00 1.92; H2 -1.67 1.11 2.99; Cl3 -2.71 1.85 2.86; Al(s) -0.08 0.05 0.28; Al(s) -2.60 1.73 0.04"}}, "notes": ["In rev-vdW-DF2, r²SCAN+rVV10, optB88-vdW, RPBE the top lies below the reactants or the products, so the barrier is only the rise to the higher of those."], "run_times": ["a search for a fragment's poses with the learned potential PET-MAD (86 atoms): 145 s on 16 vCPUs (AMD EPYC).", "a search for a step's saddles with the learned potential PET-MAD (87 atoms): 2,835 s on 16 vCPUs (AMD EPYC).", "rev-vdW-DF2 search for a saddle and its ends in our DFT code, with the learned potential PET-MAD choosing the steps, 2 runs (87 atoms): 267 to 4,992 s each on 16 vCPUs (AMD EPYC).", "rev-vdW-DF2 relaxation of a slab in our DFT code (84 atoms): 28 s on 16 vCPUs (AMD EPYC).", "rev-vdW-DF2 single point on a slab in our DFT code, with a search for lower electronic states, 3 runs (84 to 87 atoms): 17 to 314 s each on 16 vCPUs (AMD EPYC).", "r²SCAN+rVV10 single point on a slab in our DFT code, with a search for lower electronic states, 2 runs (84 to 87 atoms): 123 to 147 s each on 16 vCPUs (AMD EPYC).", "optB88-vdW single point on a slab in our DFT code, with a search for lower electronic states, 2 runs (84 to 87 atoms): 52 to 66 s each on 16 vCPUs (AMD EPYC).", "RPBE single point on a slab in our DFT code, with a search for lower electronic states, 2 runs (84 to 87 atoms): 26 to 33 s each on 16 vCPUs (AMD EPYC).", "searches for saddles and their ends with a learned potential, and not DFT (87 atoms): 18 s on one shared H100.", "rev-vdW-DF2 force constants of an adsorbate by finite differences in our DFT code (87 atoms): 241 s on 16 vCPUs (AMD EPYC)."]}